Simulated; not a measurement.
{"formula": "KTaSi3O9", "space_group": "P-6c2", "property": "refractive index and optical absorption", "method": {"name": "r²SCAN by independent particles, moved to HSE06's gap, without excitons, local fields, phonons or spin–orbit coupling", "program": "dft", "known_error": "In our tests on 54 crystals with direct gaps over 1.2 eV, it missed the refractive index measured below the gap by 3% on average, while Abbe numbers were about a quarter too high, and absorption near the edge was often only half the measured."}, "notes": ["The onsets share the error of HSE06's gap. In our tests on 35 oxides of early transition metals to which it gave over 4 eV, HSE06's gap was always wider than the measured one, mostly an edge of absorption, by 1.0 eV on average.", "The remaining notes are on the crystal's structure and ground state.", "In a wide-gap oxide of Ti, V, Nb, Ta, Mo or W, the gap in r²SCAN is typically 0 to 15% below the measured edge of absorption, by our tests.", "With spin–orbit coupling a gap in r²SCAN is usually too narrow, so it needn't be nearer the real one than the gap without."], "caution": "Some of these results are doubtful; see the notes after them.", "structure": {"cell": {"a": 6.783, "c": 9.838}, "sites": [["K", "2a", 0, 0, 0], ["Ta", "2c", "1/3", "2/3", 0], ["Si", "6k", 0.4525, 0.052, 0.25], ["O", "6k", 0.4184, 0.2739, 0.25], ["O", "12l", 0.0948, 0.429, 0.1151]], "relaxed_in": "r²SCAN", "starting_structure": "a guess, made by putting other elements into another crystal's structure, and relaxing or resizing it with learned potentials"}, "values": {"refractive_index_at_long_wavelengths": 1.65, "electronic_permittivity": 2.71, "refractive_index_at_589_nm": 1.67, "refractive_index_at_589_nm_by_polarisation": {"across c": 1.66, "along c": 1.69}, "birefringence_at_long_wavelengths": 0.026, "birefringence_at_589_nm": 0.029, "abbe_number": 50, "onset_of_direct_absorption_at_1_per_μm_eV": 6.08, "onset_above_band_gap_eV": 0.02, "onset_of_direct_absorption_at_10_per_μm_eV": 6.28, "direct_absorption_at_589_nm_per_μm": 0, "efficiency_of_an_ideal_solar_cell_0.5_μm_thick_by_direct_absorption_percent": 0.0}, "ground_state": {"method": "r²SCAN", "program": "dft", "energy_above_hull_meV_per_atom": 0, "magnetic_order": "none"}, "notes_on_the_results": {"notes": ["Every transition is moved up by 1.19 eV, which makes the least direct gap 6.08 eV, as in HSE06. The band gap in HSE06 is 6.06 eV, and without phonons nothing is absorbed between the two.", "The transition across r²SCAN's least direct gap, at M, is weak: its Kane energy 2|p|²/m is 0.26 eV, as a mean over polarisations (0.00 across c and 0.77 along c). The first transition at that point whose mean Kane energy is 1 eV or more lies 1.13 eV higher.", "Some polarisation reaches 1 per μm at 6.08 eV, and at 6.26 eV all of them do, a spread of 0.17 eV. By axis, it is first reached at 6.26 eV across c and 6.08 eV along c.", "Up to 13 eV, the mean ε₂, smoothed by 0.1 eV, has peaks of 3.4 at 7.6 eV and 2.6 at 11.7 eV.", "Spin–orbit coupling, which is left out, narrows the least direct gap by 0.11 eV, and may move the onsets by as much."]}, "run_times": {"this_property": ["HSE06 single point with band energies (28 atoms, 18 k-points, bands at 2 k-points): 22 s on 16 vCPUs (AMD EPYC).", "r²SCAN single point with independent-particle optics (28 atoms, 48 k-points, 182 bands, k·p interpolation between the k-points): 65 s on 4 vCPUs (AMD EPYC).", "r²SCAN single point with independent-particle optics (28 atoms, 48 k-points, 1 k-point for the optics, 63 empty bands): 21 s on 4 vCPUs (AMD EPYC).", "Together these used 12 vCPU-minutes."]}}